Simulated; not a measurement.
{"formula": "K2TeBr2Cl4", "space_group": "I4/m", "property": "band gap", "method": {"name": "HSE06, without phonons or spin–orbit coupling, but for the values that name the coupling", "program": "dft", "known_error": "In our tests on 150 semiconductors to which it gave 1 to 4 eV, HSE06 missed the measured gap by 0.3 eV on average, and was up to about 1 eV too narrow in ionic ones."}, "notes": ["The change that spin–orbit coupling makes to the gap is from HSE06 made self-consistent with it.", "In our tests on 16 gaps under 4 eV, HSE06 with the coupling was 0.2 eV narrower than measured on average, and it can be 1 eV narrower in an ionic crystal.", "Coordinates of k are in the reciprocal axes of the conventional cell."], "structure": {"cell": {"a": 7.058, "c": 10.682}, "sites": [["K", "4d", 0, 0.5, 0.25], ["Te", "2a", 0, 0, 0], ["Br", "4e", 0, 0, 0.2542], ["Cl", "8h", 0.1863, 0.3088, 0]], "relaxed_in": "r²SCAN+rVV10", "starting_structure": "a calculated one, made by putting other elements into a structure from the Materials Project or the Crystallography Open Database and relaxing it with the learned potential PET-OMat"}, "values": {"band_gap_eV": 2.96, "gap_type": "indirect", "valence_top_at": "zone-boundary point k = (0, 0, 1)", "conduction_bottom_at": "zone-boundary point k = (0.5, 0, 0.5)", "least_direct_gap_eV": 3.34, "least_direct_gap_at": "zone-boundary point k = (0.5, 0, 0.5)", "band_gap_with_spin_orbit_eV": 2.84, "least_direct_gap_with_spin_orbit_eV": 3.22}, "ground_state": {"method": "r²SCAN+rVV10", "program": "dft", "energy_above_hull_meV_per_atom": 4, "band_gap_eV": 2.5, "band_gap_with_spin_orbit_eV": 2.39, "magnetic_order": "none"}, "run_times": {"this_property": ["HSE06 single point (9 atoms, 4×4×4 k-mesh): 12 s on 16 vCPUs (Intel Xeon).", "HSE06 single point with band energies (9 atoms, 16 k-points, bands at 1 k-point): 7 s on 16 vCPUs (Intel Xeon).", "HSE06+SOC single point with band energies (9 atoms, 16 k-points, bands at 1 k-point): 16 s on 16 vCPUs (AMD EPYC).", "Together these used 9.3 vCPU-minutes."]}}